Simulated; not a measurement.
{"formula": "ZnAl10O16", "space_group": "R3m", "property": "surface energy and band edges", "of": {"face": "(0 0 0 1)", "terminations": ["Al, with O at 0.56 Å beneath it as cut", "Al, with O at 0.47 Å beneath it as cut"]}, "method": {"name": "r²SCAN on a slab", "program": "dft"}, "notes": ["The cut breaks 7.2 Al–O (1.78 to 1.87 Å) bonds per nm², for the two new faces together.", "The slab's two sides differ, so its energy and stress are their means, and any pair of numbers is in the order of the terminations.", "The slab is bare and stoichiometric. A learned potential (PET-OMat) chose its cut.", "The remaining notes are on the crystal's structure and ground state.", "The gap in r²SCAN is typically 20 to 30% too narrow, by our tests."], "caution": "Some of these results are doubtful; see the notes after them.", "values": {"mean_surface_energy_J_per_m2": null, "ionisation_energy_eV": null, "electron_affinity_eV": null}, "structure": {"cell": {"a": 5.656, "c": 27.116}, "sites": [["Zn", "3a", 0, 0, 0.0002], ["Al", "3a", 0, 0, 0.1185], ["Al", "3a", 0, 0, 0.3118], ["Al", "3a", 0, 0, 0.5001], ["Al", "3a", 0, 0, 0.6213], ["Al", "9b", 0.1615, 0.8385, 0.8895], ["Al", "9b", 0.1686, 0.8314, 0.3968], ["O", "3a", 0, 0, 0.1874], ["O", "3a", 0, 0, 0.4344], ["O", "3a", 0, 0, 0.6878], ["O", "3a", 0, 0, 0.9273], ["O", "9b", 0.1542, 0.8458, 0.2676], ["O", "9b", 0.165, 0.835, 0.7629], ["O", "9b", 0.166, 0.834, 0.5237], ["O", "9b", 0.1875, 0.8125, 0.0217]], "relaxed_in": "r²SCAN", "starting_structure": "a calculated one from the Materials Project", "slab": {"atoms": 81, "thickness_A": 27.1, "surface_cell": {"a": 5.66, "b": 5.66, "gamma": 120.0}}}, "ground_state": {"method": "r²SCAN", "program": "dft", "energy_above_hull_meV_per_atom": 29, "magnetic_order": "none"}, "notes_on_the_results": {"notes": ["As cut, the slab has an electric field inside, from a polar cut or from charge that passes between its sides, and it wasn't relaxed. Another termination of this face needn't have one. Such a field tilts a slab's levels, and makes its energy depend on its thickness. So its figures are unreliable, and none is given as a value."], "on_the_method": {"known_error": "None applies, since it gives no value."}}, "run_times": {"this_property": ["The learned potential PET-OMat, first guess at the structure, which DFT may not use (27 atoms): 12 s on 4 vCPUs (AMD EPYC).", "The learned potential PET-OMat, screening and relaxations of candidate slabs, 8 runs: from 11 s (at most 128 atoms) to 6.5 min (at most 128 atoms, 9 faces) on 16 vCPUs, summing to 26 min.", "r²SCAN single point, 21 runs: from 14 s (27 atoms, 88 k-points) to 9.5 min (216 atoms, 30 k-points, cell with vacuum) on 16 vCPUs (AMD EPYC), summing to 61 min.", "r²SCAN single point, 5 runs (27 atoms): from 24 s (48 k-points) to 41 s (80 k-points) on 4 vCPUs (AMD EPYC), summing to 2.5 min.", "r²SCAN relaxation in a fixed cell, 2 runs (4 k-points, cell with vacuum): 39 s (108 atoms, 5 steps) and 1.7 min (162 atoms, 6 steps) on 16 vCPUs (AMD EPYC).", "r²SCAN single point with band energies (162 atoms, 9 k-points, bands at 14 k-points, cell with vacuum): 3.2 min on 16 vCPUs (AMD EPYC).", "r²SCAN single point with band energies, 2 runs (27 atoms, bands at 1 k-point): 14 s (25 k-points) and 16 s (32 k-points) on 4 vCPUs (AMD EPYC).", "HSE06 single point with band energies (27 atoms, 25 k-points, bands at 1 k-point): 23 s on 16 vCPUs (Intel Xeon).", "HSE06 single point (108 atoms, 4 k-points, cell with vacuum): 88 min on 16 vCPUs (AMD EPYC).", "Together these used 48 vCPU-hours.", "These runs were for 7 cuts of its faces together."]}}